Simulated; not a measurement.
{"formula": "Rh2PtIn3", "space_group": "P-3m1", "property": "plasma frequency and Fermi velocity", "method": {"name": "r²SCAN", "program": "The DFT code and BoltzTraP2 26.3.1", "known_error": "In our tests on 28 metals, its plasma frequencies missed the measured ones by 13% in the median and were mostly too high, most of all in the magnets Fe and FeSn, at 1.7 and 2.6 times the measured."}, "notes": ["BoltzTraP2 interpolated the bands from 2234 irreducible k-points. The sums over the Fermi surface are at 300 K, without spin–orbit coupling. The plasma frequency is Drude's, unscreened. All electrons are taken to have one mean free path λ, which isn't calculated. Correlations that make electrons heavier are left out."], "values": {"plasma_frequency_eV": 4.98, "rms_fermi_velocity_1e5_m_per_s": 5.81, "resistivity_times_mean_free_path_1e-16_ohm_m2": 13.1, "lowest_plasma_frequency_eV": 4.78, "highest_plasma_frequency_eV": 5.08, "resistivity_times_mean_free_path_along_best_axis_1e-16_ohm_m2": 12.2, "resistivity_times_mean_free_path_along_worst_axis_1e-16_ohm_m2": 15.4}, "structure": {"cell": {"a": 4.565, "c": 11.218}, "sites": [["Rh", "1a", 0, 0, 0], ["Rh", "1b", 0, 0, 0.5], ["Rh", "2d", "1/3", "2/3", 0.1642], ["Pt", "2d", "1/3", "2/3", 0.6684], ["In", "2c", 0, 0, 0.2474], ["In", "2d", "1/3", "2/3", 0.4168], ["In", "2d", "1/3", "2/3", 0.919]], "relaxed_in": "r²SCAN", "starting_structure": "a calculated one from the Alexandria database"}, "ground_state": {"method": "r²SCAN", "program": "dft", "energy_above_hull_meV_per_atom": 71, "magnetic_order": "none"}, "notes_on_the_results": {"notes": ["The plasma frequency is 5.08 eV in the ab plane and 4.78 along c, with a root mean square of 4.98. On their own k-mesh, these sums have 0.48 states per eV and atom at the Fermi level.", "The resistivity times λ is 12.2 × 10⁻¹⁶ Ω m² in the ab plane and 15.4 along c, with a harmonic mean of 13.1."]}, "run_times": {"this_property": ["r²SCAN single point with band energies (12 atoms, 243 k-points, bands at 54 k-points): 24 s on 4 vCPUs (Intel Xeon).", "r²SCAN single point with band energies, 9 runs (12 atoms, 243 k-points): from 11 s (bands at 119 k-points) to 76 s (bands at 1,117 k-points) on 16 vCPUs, summing to 5.5 min.", "BoltzTraP2, band interpolation and Boltzmann transport, 5 runs (12 atoms, 8 bands): from 12 s (303 irreducible k-points) to 40 s (2,234 irreducible k-points) on 4 vCPUs (AMD EPYC), summing to 98 s.", "Together these used 96 vCPU-minutes."]}}